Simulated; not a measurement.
{"step": "SiH3Cl* → SiH3* + Cl*", "covered_by": "Si*, 12 in the cell, or 8.8 a nm²", "face": "C54-TiSi₂(111)", "about": "Part of a network of reactions for the thermal atomic layer deposition of TiSi2 on itself. The slab was cut from the crystal at rev-vdW-DF2's lattice (a = 4.805, b = 8.267, c = 8.541 Å), and is 6.9 Å thick, with its lowest 42% of atoms held and Si outermost. In rev-vdW-DF2 it had the lowest surface energy of 26 endings of 9 low-index faces that aren't polar, each in its smallest cell, at chemical potentials midway between those of the film's equilibria with its two neighbouring solids. In rev-vdW-DF2's tests of this slab with Cl, CO and an adatom, a finer k-mesh than the energies' moved an energy of adsorption by up to 0.01 eV (1.1%), a wider cell (where the site was the same) by 0.006 eV (0.5%), and more held layers by 0.04 eV (3.5%), where the percentages are of those energies' mean size. The film is taken to be this form of the crystal, though it may grow in another, or be amorphous.", "method": "Plane-wave PAW DFT in our DFT code. rev-vdW-DF2 made the structures and vibrations, from starts that learned potentials proposed, and r²SCAN+rVV10, optB88-vdW and RPBE are single points on those structures. optB88-vdW is close kin to rev-vdW-DF2, so their agreement shows little. RPBE has no dispersion, so it binds large fragments too weakly, to the slab and to each other. A star marks what is adsorbed. Energies are electronic, with no zero-point energy unless they say so. PET-MAD ran with D3 dispersion. The slab is Ti24Si48, with its lowest 30 atoms held, in a cell of 1.36 nm² by 25 Å, with a dipole correction. Its k-mesh is 2×2 shifted for structures and 3×3 for energies, which are extrapolated from a Gaussian smearing of 0.2 eV. Each energy had a search for lower electronic states. rev-vdW-DF2's also tested for a magnet, and the other methods have spin only where it found one. In a bond or a structure the slab's atoms are marked (s) and the layer's (l), and z is from the slab's highest atom under the layer alone. Atoms count as bonded within 1.22 times the sum of their covalent radii plus 0.1 Å, and hollows of different stacking aren't told apart. Wavenumbers are with the slab held still, so by the reduced mass the stretch of a bond to one of its atoms is too low, by up to about half where that atom is much the lighter. The layer is held still too, so the stretch of a heavy atom's bond to one of its light atoms can be several times too low. The layer serves as the surface. Its atoms stay near their places in the lowest arrangement found in which all touch the slab, and none of the slab's moves by over about 1.8 Å. Each energy is taken against that layer alone. Whatever the equation names is added to the whole layer. Whether such a layer would form, or last at a process's temperature, isn't tested here. Each reactant and product is at its lowest found, in a cell of its own with the whole layer. But SiH3Cl* was sought by landing the free molecule, so a lower form may lie behind a barrier. A path may pass through such a form, and the values still count from the given one.", "the_layer_alone_in_rev-vdW-DF2": {"copies_by_their_bonds": {"Si to 4 Si and 2 Ti": 6, "Si to 2 Si and 1 Ti": 6}, "contacts_of_bonding_length_between_copies": {"Si–Si": 12}, "it_rebuilds_the_face": "It moves atoms of the slab by up to about 1.2 Å."}, "search": "The learned potential PET-MAD began 18 scans and 40 guesses with the bonds half made, and refined the lowest. DFT tried 2 of its lowest paths, and a lower one may exist. Moves between sites are taken to be faster than the step.", "known_errors": ["Against 15 barriers of small molecules on Ru, Rh, Ir and NiAl, derived from measurements (three are those of functionals that match molecular beams, one of them RPBE), the mean absolute error was 0.41 eV (46% of the mean size) in rev-vdW-DF2, 0.50 (55%) in r²SCAN+rVV10, 0.35 (39%) in optB88-vdW and 0.16 (18%) in RPBE. On average rev-vdW-DF2 put the 7 from the gas 0.56 eV (77%) too low, the 5 splittings on the surface 0.29 eV (31%) too low and the 3 recombinations 0.28 eV (22%) too high. In rev-vdW-DF2, 29 differences between them of over 0.2 eV (0.87 on average) were 58% off, and 86% had the right sign. So rev-vdW-DF2 missed our pass mark (0.2 eV and 25%, with differences under 50% off and 85% right in sign). RPBE met it. Trends between faces are barely tested. No measured case had a halogen, a precursor or a large ligand, or was on Mo or a silicide.", "That check is of clean faces. Among spectators only two values were checked, water's binding among O on Ru and CO's barrier to burning among O on Rh (with 0.44 of a layer, against the measured 0.5), and the mean absolute error was 0.18 eV (20% of the mean size) in rev-vdW-DF2, 0.33 (37%) in r²SCAN+rVV10, 0.18 (21%) in optB88-vdW and 0.27 (30%) in RPBE. These are too few for a pass.", "A lower arrangement may exist. A fragment that is no step's reactant has seldom had such a start.", "Of 161 random states and tops on covered faces, a search twice as long from another seed found one lower by over 0.1 eV for 29 (18%), by 1.12 eV at most, and only a higher one for 25. It found one for 1 of the 2 that had none.", "In 14 random cases with no spin in the narrower cells, VASP's r²SCAN+rVV10 gave the saddles' heights over their two ends within 0.008 eV of this program's on average (1.0% of their mean size), and 0.04 eV at worst."], "outcome": "The top is a saddle that was converged on DFT's forces, with a negative curvature along its mode. DFT relaxations from its two sides gave the structures before and after it. Those could stop at 0.05 eV/Å, so either may be a shelf and no true minimum.", "top_above_the_reactants_eV": {"covered": {"rev-vdW-DF2": 0.59, "r²SCAN+rVV10": 0.63, "optB88-vdW": 0.69, "RPBE": 0.81, "range": "0.22 eV, 32% of their mean size (0.10 eV without RPBE)"}}, "top_above_the_free_molecule_eV": {"covered": {"rev-vdW-DF2": 0.27, "r²SCAN+rVV10": 0.31, "optB88-vdW": 0.29, "RPBE": 0.98, "range": "0.71 eV, 154% of their mean size (0.04 eV without RPBE)", "signs": "agree"}, "clean": {"rev-vdW-DF2": -0.07, "r²SCAN+rVV10": -0.06, "optB88-vdW": 0.02, "RPBE": 0.63}}, "top_above_the_products_eV": {"covered": {"rev-vdW-DF2": 1.07, "r²SCAN+rVV10": 1.23, "optB88-vdW": 1.09, "RPBE": 1.27, "range": "0.20 eV, 17% of their mean size (0.16 eV without RPBE)"}, "clean": {"rev-vdW-DF2": 0.59, "r²SCAN+rVV10": 0.62, "optB88-vdW": 0.63, "RPBE": 0.59}}, "reaction_energy_eV": {"covered": {"rev-vdW-DF2": -0.47, "r²SCAN+rVV10": -0.6, "optB88-vdW": -0.4, "RPBE": -0.47, "range": "0.20 eV, 41% of their mean size (0.20 eV without RPBE)", "signs": "agree"}}, "rise_of_the_top_from_the_clean_face_eV": {"rev-vdW-DF2": 0.34, "r²SCAN+rVV10": 0.37, "optB88-vdW": 0.27, "RPBE": 0.36, "range": "0.10 eV, 30% of their mean size (0.10 eV without RPBE)", "signs": "agree"}, "rates": {"about": "By transition-state theory, at kT/h over the highest in free energy of the top and the two sides, with no tunnelling, diffusion or count of equivalent paths. Where two fragments meet, a constant is per site, and is to be multiplied by both coverages. The adsorbate's atoms vibrate harmonically on a rigid slab, with imaginary modes and those under 50 cm⁻¹ raised to that, which understates the entropy of what is loosely bound. They leave out the layer's own vibrations and the entropy of its arrangements.", "°C": [200, 300, 400], "forward": {"rev-vdW-DF2_zero_point_change_to_the_top_eV": -0.02, "rev-vdW-DF2_prefactor_over_the_top_at_300_°C_per_s": "2.0e+11", "log10_rate_constant_per_s": {"rev-vdW-DF2": [5.2, 6.2, 7.0], "r²SCAN+rVV10": [4.8, 5.9, 6.8], "optB88-vdW": [4.2, 5.4, 6.3], "RPBE": [2.9, 4.3, 5.4], "range": [2.3, 1.9, 1.6], "range_without_RPBE": [1.0, 0.8, 0.7]}}, "backward": {"rev-vdW-DF2_zero_point_change_to_the_top_eV": 0.01, "rev-vdW-DF2_prefactor_over_the_top_at_300_°C_per_s": "6.5e+11", "log10_rate_constant_per_s": {"rev-vdW-DF2": [0.4, 2.4, 3.8], "r²SCAN+rVV10": [-1.3, 1.0, 2.6], "optB88-vdW": [0.2, 2.2, 3.6], "RPBE": [-1.8, 0.5, 2.2], "range": [2.2, 1.9, 1.6], "range_without_RPBE": [1.7, 1.4, 1.2]}}, "from_the_gas": {"about": "Of an ideal gas that is trapped at every collision, and then either leaves or takes this step, on 15 sites a nm².", "collisions_per_site_and_s_at_10_Pa": [9900.0, 9000.0, 8300.0], "log10_chance_per_collision": {"rev-vdW-DF2": [-6.8, -6.2, -5.7], "r²SCAN+rVV10": [-7.3, -6.5, -6.0], "optB88-vdW": [-7.1, -6.3, -5.8], "RPBE": [-14.4, -12.4, -11.0], "range": [7.6, 6.2, 5.3], "range_without_RPBE": [0.5, 0.3, 0.3]}}}, "in_rev-vdW-DF2": {"apart": {"SiH3Cl*": "no bond to the slab", "Cl*": "Cl to 1 Si", "SiH3*": "Si to 1 Si"}, "along_the_path": {"before": {"eV_against_the_top_on_the_structures_mesh": -0.55, "parting_Si1–Cl5_Å": 2.07, "bonded": "no bond to the slab"}, "top": {"eV_against_the_top_on_the_structures_mesh": 0.0, "parting_Si1–Cl5_Å": 2.37, "bonded": "Si to 1 Si; Cl to 1 Si"}, "after": {"eV_against_the_top_on_the_structures_mesh": -1.06, "parting_Si1–Cl5_Å": 4.39, "bonded": "Si to 1 Si; Cl to 1 Si"}}, "at_the_top": {"bonds_to_the_slab_Å": {"Si1–Si(l)": [2.69], "Cl5–Si(l)": [2.51]}, "own_bonds_Å": {"Si1–H2": 1.49, "Si1–H3": 1.48, "Si1–H4": 1.48, "Si1–Cl5": 2.37}, "bader_charge_e": -0.16, "bader_charges_e": {"Si1": 2.4, "H2": -0.63, "H3": -0.63, "H4": -0.65, "Cl5": -0.65}, "work_function_eV": {"the_layer_alone": 5.03, "with_it": 4.91}, "wavenumbers_cm-1": "162i 55 94 121 168 205 217 625 709 741 856 875 2097 2190 2215", "structure_Å": "Si1 0.00 0.00 2.90; H2 -0.48 -0.98 3.91; H3 1.23 0.75 3.26; H4 -0.73 -0.01 1.61; Cl5 -1.38 1.85 3.42; Si(l) 1.36 -1.50 1.12; Si(l) -1.81 2.40 1.00"}}, "notes": ["SiH3Cl* is taken as it lands from the gas, with no full bond from its Si to the slab. A form with one may be much lower, and may be the one in which it lands on another face.", "In RPBE the reactant lies above the free molecule at this structure, so barriers and rates from that state mean little there."], "run_times": ["a search for a fragment's layers with the learned potential PET-MAD (102 atoms): 2,171 s on 16 vCPUs (AMD EPYC).", "anneals by molecular dynamics, and relaxations with a learned potential, and not DFT (84 atoms): 143 s on one shared H100.", "relaxations with a learned potential, and not DFT (84 atoms): 1 s on one shared H100.", "rev-vdW-DF2 relaxation of a slab in our DFT code, 2 runs (84 atoms): 62 to 68 s each on 16 vCPUs (AMD EPYC).", "rev-vdW-DF2 single point on a slab in our DFT code, with a search for lower electronic states, 4 runs (84 to 89 atoms): 19 to 784 s each on 16 vCPUs (AMD EPYC, Intel Xeon).", "a search for a fragment's poses with the learned potential PET-MAD (89 atoms): 204 s on 16 vCPUs (AMD EPYC).", "a search for a step's saddles with the learned potential PET-MAD (89 atoms): 1,193 s on 16 vCPUs (AMD EPYC).", "rev-vdW-DF2 search for a saddle and its ends in our DFT code, with the learned potential PET-MAD choosing the steps (89 atoms): 537 s on 16 vCPUs (AMD EPYC).", "r²SCAN+rVV10 single point on a slab in our DFT code, with a search for lower electronic states, 2 runs (84 to 89 atoms): 125 to 385 s each on 16 vCPUs (AMD EPYC, Intel Xeon).", "optB88-vdW single point on a slab in our DFT code, with a search for lower electronic states, 2 runs (84 to 89 atoms): 71 to 83 s each on 16 vCPUs (Intel Xeon).", "RPBE single point on a slab in our DFT code, with a search for lower electronic states, 2 runs (84 to 89 atoms): 77 to 106 s each on 16 vCPUs (Intel Xeon).", "rev-vdW-DF2 force constants of an adsorbate by finite differences in our DFT code (89 atoms): 512 s on 16 vCPUs (AMD EPYC)."]}